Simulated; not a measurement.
{"formula": "Mg2Ge3O8", "space_group": "C2/m", "property": "Seebeck coefficient against doping and temperature", "of": {"carriers": "holes"}, "method": {"name": "Boltzmann equation at a constant relaxation time, on r²SCAN's bands with spin–orbit coupling", "program": "The DFT code and BoltzTraP2 26.3.1"}, "notes": ["BoltzTraP2 interpolated the bands from 401 k-points that symmetry leaves distinct, and misses further points near the edges by about 1 meV.", "Each mass is that of one parabolic band with as many holes and the same conductivity or Seebeck coefficient.", "The values without an axis are for grains of all orientations side by side. In so low a symmetry the axes are the conductivity's principal ones, which are found anew at each doping and temperature.", "While one sign of carrier conducts, the coefficient depends on how the relaxation time changes with energy, and not on its length. The second set of values has scattering in proportion to the density of states, which in doped crystals missed measurements by more, nearly always falling short, and sometimes had the wrong sign.", "Doping only moves the Fermi level in the static crystal's bands, which is crude at 10²¹ per cm³. Phonon drag and polarons are left out, and whether the crystal can be so doped or so heated isn't calculated.", "The remaining notes are on the crystal's structure and ground state.", "The gap in r²SCAN is typically 20 to 30% too narrow, by our tests."], "caution": "Some of these results are doubtful; see the notes after them.", "values": {"net_doping_per_cm3": [1e+18, 1e+19, 1e+20, 1e+21], "seebeck_coefficient_microvolt_per_K": {"300 K": [787, 589, 391, 198], "600 K": [858, 659, 461, 264], "900 K": [887, 688, 490, 291]}, "seebeck_coefficient_with_scattering_by_density_of_states_microvolt_per_K": {"300 K": [752, 554, 358, 176], "600 K": [836, 638, 440, 245], "900 K": [874, 676, 478, 280]}, "seebeck_coefficient_by_axis_microvolt_per_K": {"best conducting": {"300 K": [786, 588, 389, 193], "600 K": [838, 640, 441, 242], "900 K": [867, 668, 470, 312]}, "second": {"300 K": [788, 590, 392, 205], "600 K": [885, 686, 488, 293], "900 K": [908, 710, 512, 271]}, "third": {"300 K": [789, 590, 392, 199], "600 K": [852, 653, 455, 258], "900 K": [882, 684, 486, 288]}}, "conductivity_over_relaxation_time_1e18_per_ohm_m_s": {"300 K": [0.0063, 0.063, 0.63, 6.0], "600 K": [0.0056, 0.056, 0.56, 5.5], "900 K": [0.005, 0.05, 0.5, 5.0]}, "conductivity_over_relaxation_time_by_axis_1e18_per_ohm_m_s": {"best conducting": {"300 K": [0.01, 0.1, 1.0, 9.6], "600 K": [0.0081, 0.081, 0.81, 7.8], "900 K": [0.0066, 0.066, 0.66, 6.5]}, "second": {"300 K": [0.0064, 0.064, 0.63, 6.0], "600 K": [0.0064, 0.064, 0.64, 6.4], "900 K": [0.0065, 0.065, 0.65, 6.4]}, "third": {"300 K": [0.0027, 0.027, 0.27, 2.5], "600 K": [0.0023, 0.023, 0.23, 2.2], "900 K": [0.002, 0.02, 0.2, 2.0]}}, "fermi_level_below_the_valence_band_top_eV": {"300 K": [-0.18, -0.12, -0.06, 0.01], "600 K": [-0.4, -0.28, -0.16, -0.04], "900 K": [-0.65, -0.47, -0.29, -0.1]}, "conductivity_mass_in_electron_masses": {"300 K": [4.4, 4.4, 4.5, 4.7], "600 K": [5.0, 5.0, 5.0, 5.1], "900 K": [5.6, 5.6, 5.6, 5.7]}, "seebeck_mass_in_electron_masses": {"300 K": [9.7, 9.7, 9.7, 9.4], "600 K": [8.4, 8.4, 8.4, 8.2], "900 K": [7.0, 7.0, 7.0, 6.8]}, "highest_power_factor_over_relaxation_time_1e10_W_per_m_K2_s": {"300 K": 24, "600 K": 38, "900 K": 42}, "doping_at_that_power_factor_per_cm3": {"300 K": 1e+21, "600 K": 1e+21, "900 K": 1e+21}, "seebeck_coefficient_at_that_power_factor_microvolt_per_K": {"300 K": 198, "600 K": 264, "900 K": 291}, "gap_of_these_bands_eV": 4.16}, "structure": {"cell": {"a": 9.912, "b": 5.691, "c": 4.882, "beta": 102.67}, "sites": [["Mg", "4i", 0.2874, 0, 0.8953], ["Ge", "2a", 0, 0, 0], ["Ge", "4h", 0, 0.2603, 0.5], ["O", "4i", 0.0999, 0, 0.3728], ["O", "4i", 0.3946, 0, 0.5992], ["O", "8j", 0.1135, 0.2262, 0.8697]], "relaxed_in": "r²SCAN", "starting_structure": "a calculated one from the Alexandria database"}, "ground_state": {"method": "r²SCAN", "program": "dft", "energy_above_hull_meV_per_atom": 37, "magnetic_order": "none"}, "notes_on_the_results": {"notes": ["The bands have a gap of 4.16 eV, against a gap of 4.16 eV without spin–orbit coupling.", "Within 0.3 eV of their top, the valence bands have maxima at a point near k = (0.15, 0.46, −0.3) (4 valleys), at the zone-boundary point k = (0.5, 0.5, −0.5) (2 valleys, 0.12 eV lower) and at a point near k = (0.02, 0, −0.35) (2 valleys, 0.28 eV lower). Here k is in the reciprocal axes of the conventional cell. Valleys with a barrier of under 15 meV between them count as one.", "The highest power factor is sought among the dopings of 10¹⁷ to 10²¹ per cm³ that give the coefficient the carriers' own sign, and leave the Fermi level within 0.5 eV of the gap. At 300, 600 and 900 K it is still rising at one of those limits."], "on_the_method": {"known_error": "In our only tests with gaps over 1 eV in r²SCAN, on three oxides and TiCoSb, whose gaps reach 2.2 eV, it fell short of all 14 measured coefficients, typically by a third."}}, "run_times": {"this_property": ["r²SCAN+SOC single point with band energies, 3 runs (13 atoms, 64 k-points): from 10 s (bands at 46 k-points) to 35 s (bands at 301 k-points) on 16 vCPUs (AMD EPYC), summing to 61 s.", "BoltzTraP2, band interpolation and Boltzmann transport (13 atoms, 10 bands, 401 irreducible k-points): 8 s on 4 vCPUs (Intel Xeon).", "BoltzTraP2, band interpolation and search for valleys (13 atoms, 10 bands, 401 irreducible k-points): 4 s on 4 vCPUs (Intel Xeon).", "Together these used 17 vCPU-minutes."]}}